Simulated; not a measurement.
{"formula": "V2B3", "space_group": "Cmcm", "property": "phonon spectrum", "method": {"name": "harmonic phonons by finite displacements in r²SCAN", "program": "The DFT code for the forces and phonopy 4.13 for the interpolation, with our own scripts for the force constants and sums", "known_error": "In our tests on crystals that r²SCAN makes metals without moments, the entropy at 298 K was typically 2% from the measured one and at worst 13% too low (13 crystals), the highest optical frequency at Γ, without any longitudinal shift, typically 4% and at worst 14% (14), and the zone's boundary wasn't tested."}, "notes": ["The force constants are from frozen waves at 13 distinct wavevectors, on a superlattice that is at least 8 Å across.", "The electrons are smeared by 0.15 eV, which weakens any anomaly that comes from the Fermi surface.", "On a superlattice under 10 Å across the displacements may be off by 5% or more, since it has few of the long waves on which they rest.", "The sums over the modes are given whether or not the crystal survives to each temperature, and leave out anharmonicity, thermal expansion and the electrons' part.", "The k-points can move a metal's low modes far: in our tests a denser mesh raised one by half in one metal, and made a large imaginary one real in another.", "An instability that the Fermi surface causes between the calculated wavevectors could be missed, as could a weak one to a uniform strain.", "The Debye temperature is that of a Debye spectrum with the same mean frequency, and can lie far from the usual one, which rests on the sound waves.", "The dispersion's lines are in the reciprocal axes of the conventional cell, and run from Γ up to the wave that doubles the primitive cell. A point with * is interpolated, which is least sure for the lowest branches, and can make a real mode imaginary. On a superlattice under 10 Å across, a low mode with * can be off by half or more, as one was in our test of HfVGe.", "Wavevectors q are in the reciprocal axes of the conventional cell."], "values": {"has_imaginary_modes": false, "highest_frequency_cm-1": 941, "optical_frequencies_at_gamma_cm-1": [193, 210, 227, 232, 283, 285, 296, 308, 346, 496, 515, 520, 522, 529, 539, 560, 565, 569, 575, 582, 665, 756, 851, 858, 905, 932, 934], "frequencies_at_zone_boundary_cm-1": {"q = (1, 0, 0)": [113, 116, 121, 129, 190, 191, 269, 272, 273, 277, 316, 360, 499, 507, 514, 530, 531, 535, 563, 569, 571, 585, 585, 660, 762, 849, 860, 900, 931, 932], "q = (1/2, 1/2, 0)": [267, 275, 278, 278, 286, 296, 297, 299, 306, 314, 338, 346, 458, 489, 498, 513, 544, 564, 585, 605, 609, 628, 632, 638, 753, 855, 856, 884, 914, 926], "q = (1, 0, 1/2)": [272, 272, 276, 276, 284, 284, 293, 293, 314, 314, 341, 341, 519, 519, 535, 535, 562, 562, 569, 569, 573, 573, 758, 758, 799, 799, 866, 866, 931, 931], "q = (0, 0, 1/2)": [276, 276, 276, 276, 284, 284, 294, 294, 319, 319, 340, 340, 520, 520, 533, 533, 561, 561, 569, 569, 574, 574, 761, 761, 799, 799, 867, 867, 931, 931], "q = (1/2, 1/2, 1/2)": [277, 277, 293, 293, 304, 304, 317, 317, 324, 324, 351, 351, 526, 526, 561, 561, 568, 568, 606, 606, 609, 609, 743, 743, 790, 790, 844, 844, 924, 924]}, "dispersion_cm-1": {"(ζ, 0, 0)": {"ζ = 0": [0, 0, 0, 193, 210, 227, 232, 283, 285, 296, 308, 346, 496, 515, 520, 522, 529, 539, 560, 565, 569, 575, 582, 665, 756, 851, 858, 905, 932, 934], "ζ = 1/2": [267, 275, 277, 278, 286, 295, 297, 299, 308, 313, 338, 346, 458, 489, 498, 513, 544, 564, 585, 605, 609, 629, 631, 638, 753, 855, 856, 884, 914, 926], "ζ = 1": [113, 116, 121, 129, 190, 191, 269, 272, 273, 277, 316, 360, 499, 507, 514, 530, 531, 535, 563, 569, 571, 585, 585, 660, 762, 849, 860, 900, 931, 932]}, "(0, ζ, 0)": {"ζ = 0": [0, 0, 0, 193, 210, 227, 232, 283, 285, 296, 308, 346, 496, 515, 520, 522, 529, 539, 560, 565, 569, 575, 582, 665, 756, 851, 858, 905, 932, 934], "ζ = 1/2": [60, 63, 101, 166, 176, 250, 251, 257, 281, 290, 312, 354, 497, 515, 515, 523, 532, 537, 562, 569, 573, 575, 584, 662, 759, 849, 859, 903, 931, 933], "ζ = 1": [113, 116, 121, 129, 190, 191, 269, 272, 273, 277, 316, 360, 499, 507, 514, 530, 531, 535, 563, 569, 571, 585, 585, 660, 762, 849, 860, 900, 931, 932]}, "(0, 0, ζ)": {"ζ = 0": [0, 0, 0, 193, 210, 227, 232, 283, 285, 296, 308, 346, 496, 515, 520, 522, 529, 539, 560, 565, 569, 575, 582, 665, 756, 851, 858, 905, 932, 934], "ζ = 1/4*": [185, 189, 247, 248, 265, 267, 271, 297, 312, 315, 322, 346, 510, 515, 527, 529, 559, 561, 567, 569, 572, 592, 631, 685, 750, 833, 864, 900, 922, 940], "ζ = 1/2": [276, 276, 276, 276, 284, 284, 294, 294, 319, 319, 340, 340, 520, 520, 533, 533, 561, 561, 569, 569, 574, 574, 761, 761, 799, 799, 867, 867, 931, 931]}}, "density_of_states": {"bin_width_cm-1": 50, "percent_of_modes": [0, 0, 1, 2, 4, 16, 17, 0, 0, 2, 13, 16, 6, 2, 2, 4, 3, 6, 7]}, "mean_frequency_cm-1": 518, "mean_frequency_by_element_cm-1": {"V": 303, "B": 661}, "debye_temperature_of_the_mean_frequency_K": 993, "widest_gap_cm-1": 98, "branch_groups": [{"branches": 12, "range_cm-1": [0, 360], "kinetic_energy_percent": {"V": 95}}, {"branches": 18, "range_cm-1": [458, 941], "kinetic_energy_percent": {"B": 97}}], "zero_point_energy_meV_per_atom": 96.3, "vibrational_free_energy_meV_per_atom": {"50 K": 96, "100 K": 96, "200 K": 93, "298 K": 85, "600 K": 29, "1000 K": -95}, "vibrational_entropy_J_per_K_mol_atoms": {"50 K": 0.1, "100 K": 1.1, "200 K": 5.5, "298 K": 10.6, "600 K": 23.8, "1000 K": 35.5}, "isochoric_heat_capacity_J_per_K_mol_atoms": {"50 K": 0.3, "100 K": 3.2, "200 K": 10.3, "298 K": 15.4, "600 K": 21.6, "1000 K": 23.6}, "isochoric_specific_heat_at_298_K_J_per_g_K": 0.571, "mean_on_site_force_constant_N_per_m": {"V": 293, "B": 296}, "rms_displacement_along_one_axis_at_298_K_Å": {"V": 0.046, "B": 0.057}, "rms_displacement_along_one_axis_at_0_K_Å": {"V": 0.034, "B": 0.051}, "rms_displacement_by_axis_at_298_K_Å": {"V": {"a": 0.046, "b": 0.046, "c": 0.047}, "B": {"a": 0.061, "b": 0.055, "c": 0.053}}}, "measured": ["Measured: heat capacity 83 J/(mol K) (298 K)."], "structure": {"cell": {"a": 3.022, "b": 18.337, "c": 2.97}, "sites": [["V", "4c", 0, 0.0706, 0.25], ["V", "4c", 0, 0.7949, 0.25], ["B", "4c", 0, 0.3823, 0.25], ["B", "4c", 0, 0.4764, 0.25], ["B", "4c", 0, 0.669, 0.25]], "relaxed_in": "r²SCAN", "starting_structure": "a measured one from the Crystallography Open Database"}, "ground_state": {"method": "r²SCAN", "program": "dft", "energy_above_hull_meV_per_atom": 0, "magnetic_order": "none"}, "notes_on_the_results": {"notes": ["The zone's boundary is listed only where a wave doubles the cell. The softest mode there has 76% of its kinetic energy on V and 24% on B, and moves the atoms mostly along a."]}, "run_times": {"this_property": ["r²SCAN single point (10 atoms, 768 k-points): 8 s on 4 vCPUs (AMD EPYC).", "r²SCAN single point, 94 runs: from 8 s (10 atoms, 768 k-points) to 6.3 min (80 atoms, 96 k-points) on 16 vCPUs, summing to 2.5 h.", "phonopy, phonon spectrum and thermal properties from given force constants (10 atoms): 2 s on 4 vCPUs (Intel Xeon).", "phonopy, phonon density of states from given force constants (10 atoms): 2 s on 4 vCPUs (Intel Xeon).", "phonopy, phonon dispersion from given force constants (10 atoms): 1 s on 4 vCPUs (Intel Xeon).", "Together these used 40 vCPU-hours."]}}